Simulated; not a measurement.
{"series": "Ions by the loss of H from InHEtₙ, in the gas", "what_changes": "the number of Et ligands, n", "about": "These values are gathered from the members' own records, and the series may have further members that aren't given here. A pair of members is compared in the methods that have both. The methods disagree on it if two put it in opposite orders, each by more than any stated margin, and it's otherwise too close to tell if one is within that margin. Signs are counted likewise. A percentage is null where the mean size is within the margin. Agreement between methods doesn't show that they're right.", "quantities": [{"quantity": "the threshold at 0 K of dissociative attachment, with the electron on what is lost, in eV", "methods_and_checks": ["A threshold is the least energy that an electron has to bring for the parts at rest, with no barrier or resonance calculated, and a negative one means that the step gives out energy. Single points in PySCF, in a triple-zeta basis with diffuse functions (quadruple zeta for CCSD(T)), on ωB97X-D3(BJ) structures, with a shared spin–orbit shift and, unless the value is vertical, zero-point energy. A member may never have been made. Each ion has the lowest form that any start reached. Other isomers weren't searched for, and may lie lower. Thresholds of attachment aren't checked against measurements."], "members": [{"member": "e⁻ + InH → In + H⁻", "ωB97M-V": 1.72, "PBE0-D3(BJ)": 1.78, "r²SCAN-D4": 1.74, "B2GP-PLYP-D3(BJ)": 1.86, "CCSD(T)": 1.74}, {"member": "e⁻ + InHEt → InEt + H⁻", "ωB97M-V": 0.71, "PBE0-D3(BJ)": 0.85, "r²SCAN-D4": 0.9, "B2GP-PLYP-D3(BJ)": 0.79, "CCSD(T)": 0.66}, {"member": "e⁻ + InHEt2 → InEt2 + H⁻", "ωB97M-V": 2.26, "PBE0-D3(BJ)": 2.26, "r²SCAN-D4": 2.16, "B2GP-PLYP-D3(BJ)": 2.37, "CCSD(T)": 2.27}], "agreement": {"margin": 0.05, "all methods": {"on_each_member's_sign": {"agree": 3, "disagree": 0}, "on_each_pair's_order": {"agree": 3, "disagree": 0}}, "PBE0-D3(BJ) against ωB97M-V": {"on_each_member's_sign": {"agree": 3, "disagree": 0}, "on_each_pair's_order": {"agree": 3, "disagree": 0}, "mean_difference": 0.0667, "mean_absolute_difference_as_percent_of_the_mean_size": 4.3, "mean_absolute_difference_in_changes_between_members_as_percent_of_their_mean_size": 9.0}, "r²SCAN-D4 against ωB97M-V": {"on_each_member's_sign": {"agree": 3, "disagree": 0}, "on_each_pair's_order": {"agree": 3, "disagree": 0}, "mean_difference": 0.0367, "mean_absolute_difference_as_percent_of_the_mean_size": 6.6, "mean_absolute_difference_in_changes_between_members_as_percent_of_their_mean_size": 18.7}, "B2GP-PLYP-D3(BJ) against ωB97M-V": {"on_each_member's_sign": {"agree": 3, "disagree": 0}, "on_each_pair's_order": {"agree": 3, "disagree": 0}, "mean_difference": 0.11, "mean_absolute_difference_as_percent_of_the_mean_size": 7.0, "mean_absolute_difference_in_changes_between_members_as_percent_of_their_mean_size": 3.9}, "CCSD(T) against ωB97M-V": {"on_each_member's_sign": {"agree": 3, "disagree": 0}, "on_each_pair's_order": {"agree": 3, "disagree": 0}, "mean_difference": -0.00667, "mean_absolute_difference_as_percent_of_the_mean_size": 1.7, "mean_absolute_difference_in_changes_between_members_as_percent_of_their_mean_size": 4.5}}}, {"quantity": "the threshold at 0 K of dissociative ionisation, in eV", "methods_and_checks": ["A threshold is the least energy that an electron has to bring for the parts at rest, with no barrier or resonance calculated, and a negative one means that the step gives out energy. Single points in PySCF, in a triple-zeta basis with diffuse functions (quadruple zeta for CCSD(T)), on ωB97X-D3(BJ) structures, with a shared spin–orbit shift and, unless the value is vertical, zero-point energy. A member may never have been made. Each ion has the lowest form that any start reached. Other isomers weren't searched for, and may lie lower. The check that follows covers only the members that are marked as within it. On 16 measured thresholds of dissociative ionisation (of halomethanes, three hydrides and three carbonyls), ωB97M-V is off by a mean of 0.25 eV (2.1%), which passes the limit of 3% that was set beforehand, as do its trends."], "members": [{"member": "e⁻ + InH → In⁺ + H + 2 e⁻", "ωB97M-V": 8.24, "PBE0-D3(BJ)": 8.19, "r²SCAN-D4": 8.33, "B2GP-PLYP-D3(BJ)": 8.1, "CCSD(T)": 8.21}, {"member": "e⁻ + InHEt → InEt⁺ + H + 2 e⁻", "ωB97M-V": 8.43, "PBE0-D3(BJ)": 8.26, "r²SCAN-D4": 8.35, "B2GP-PLYP-D3(BJ)": 8.18, "CCSD(T)": 8.38}, {"member": "e⁻ + InHEt2 → InEt2⁺ + H + 2 e⁻", "ωB97M-V": 8.7, "PBE0-D3(BJ)": 8.49, "r²SCAN-D4": 8.57, "B2GP-PLYP-D3(BJ)": 8.5, "CCSD(T)": 8.69}], "agreement": {"margin": 0.05, "all methods": {"on_each_member's_sign": {"agree": 3, "disagree": 0}, "on_each_pair's_order": {"agree": 2, "disagree": 0, "too_close_to_tell": 1}}, "PBE0-D3(BJ) against ωB97M-V": {"on_each_member's_sign": {"agree": 3, "disagree": 0}, "on_each_pair's_order": {"agree": 3, "disagree": 0}, "mean_difference": -0.143, "mean_absolute_difference_as_percent_of_the_mean_size": 1.7, "mean_absolute_difference_in_changes_between_members_as_percent_of_their_mean_size": 34.8}, "r²SCAN-D4 against ωB97M-V": {"on_each_member's_sign": {"agree": 3, "disagree": 0}, "on_each_pair's_order": {"agree": 2, "disagree": 0, "too_close_to_tell": 1}, "mean_difference": -0.04, "mean_absolute_difference_as_percent_of_the_mean_size": 1.2, "mean_absolute_difference_in_changes_between_members_as_percent_of_their_mean_size": 47.8}, "B2GP-PLYP-D3(BJ) against ωB97M-V": {"on_each_member's_sign": {"agree": 3, "disagree": 0}, "on_each_pair's_order": {"agree": 3, "disagree": 0}, "mean_difference": -0.197, "mean_absolute_difference_as_percent_of_the_mean_size": 2.3, "mean_absolute_difference_in_changes_between_members_as_percent_of_their_mean_size": 23.9}, "CCSD(T) against ωB97M-V": {"on_each_member's_sign": {"agree": 3, "disagree": 0}, "on_each_pair's_order": {"agree": 3, "disagree": 0}, "mean_difference": -0.03, "mean_absolute_difference_as_percent_of_the_mean_size": 0.4, "mean_absolute_difference_in_changes_between_members_as_percent_of_their_mean_size": 8.7}}}, {"quantity": "the threshold at 0 K of dissociative attachment, with the electron on what remains, in eV", "methods_and_checks": ["A threshold is the least energy that an electron has to bring for the parts at rest, with no barrier or resonance calculated, and a negative one means that the step gives out energy. Single points in PySCF, in a triple-zeta basis with diffuse functions (quadruple zeta for CCSD(T)), on ωB97X-D3(BJ) structures, with a shared spin–orbit shift and, unless the value is vertical, zero-point energy. A member may never have been made. Each ion has the lowest form that any start reached. Other isomers weren't searched for, and may lie lower. Thresholds of attachment aren't checked against measurements."], "members": [{"member": "e⁻ + InH → In⁻ + H", "note": "One determinant may give only part of the spin–orbit lowering of the free In⁻, so thresholds that produce it may be too high.", "ωB97M-V": 2.24, "PBE0-D3(BJ)": 1.99, "r²SCAN-D4": 1.97, "B2GP-PLYP-D3(BJ)": 2.14, "CCSD(T)": 2.16}, {"member": "e⁻ + InHEt → InEt⁻ + H", "ωB97M-V": 1.31, "PBE0-D3(BJ)": 1.15, "r²SCAN-D4": 1.21, "B2GP-PLYP-D3(BJ)": 1.14, "CCSD(T)": 1.17}, {"member": "e⁻ + InHEt2 → InEt2⁻ + H", "ωB97M-V": 1.75, "PBE0-D3(BJ)": 1.66, "r²SCAN-D4": 1.65, "B2GP-PLYP-D3(BJ)": 1.62, "CCSD(T)": 1.64}], "agreement": {"margin": 0.05, "all methods": {"on_each_member's_sign": {"agree": 3, "disagree": 0}, "on_each_pair's_order": {"agree": 3, "disagree": 0}}, "PBE0-D3(BJ) against ωB97M-V": {"on_each_member's_sign": {"agree": 3, "disagree": 0}, "on_each_pair's_order": {"agree": 3, "disagree": 0}, "mean_difference": -0.167, "mean_absolute_difference_as_percent_of_the_mean_size": 9.4, "mean_absolute_difference_in_changes_between_members_as_percent_of_their_mean_size": 17.2}, "r²SCAN-D4 against ωB97M-V": {"on_each_member's_sign": {"agree": 3, "disagree": 0}, "on_each_pair's_order": {"agree": 3, "disagree": 0}, "mean_difference": -0.157, "mean_absolute_difference_as_percent_of_the_mean_size": 8.9, "mean_absolute_difference_in_changes_between_members_as_percent_of_their_mean_size": 18.3}, "B2GP-PLYP-D3(BJ) against ωB97M-V": {"on_each_member's_sign": {"agree": 3, "disagree": 0}, "on_each_pair's_order": {"agree": 3, "disagree": 0}, "mean_difference": -0.133, "mean_absolute_difference_as_percent_of_the_mean_size": 7.5, "mean_absolute_difference_in_changes_between_members_as_percent_of_their_mean_size": 7.5}, "CCSD(T) against ωB97M-V": {"on_each_member's_sign": {"agree": 3, "disagree": 0}, "on_each_pair's_order": {"agree": 3, "disagree": 0}, "mean_difference": -0.11, "mean_absolute_difference_as_percent_of_the_mean_size": 6.2, "mean_absolute_difference_in_changes_between_members_as_percent_of_their_mean_size": 6.5}}}]}